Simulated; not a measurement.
{"material": "amorphous Si₆₆Al₂₆La₈ oxynitride with 56% N", "family": "silicate glasses and oxynitrides", "design": {"base": "Si", "second": "La", "second_percent": 8, "third": "Al", "third_percent": 26, "fourth": null, "fourth_percent": 0, "nitrogen": 56}, "nominal_atomic_percent": {"Al": 10.7, "La": 3.29, "N": 32.95, "O": 25.89, "Si": 27.16}, "method": "One cell of this glass, which learned potentials quenched from the melt and DFT then relaxed. One cell's values scatter about the glass's. Springs kept the hot anions from pairing. So fast a quench leaves more disorder than a real glass has, and the composition may really crystallise or unmix. VASP then calculated the cells in r²SCAN+rVV10 at one k-point, without spin. A cell counts as relaxed if no force is over 0.15 eV/Å. A learned potential proposes how the ions follow a strain or a field, and directions in which it slides are pinned. That can leave one cell's modulus a fifth too high. The moduli are Voigt's averages, an upper bound. Neighbours are counted within 1.32 times the cation's usual distance to its three nearest anions, and their means are over the cations. The mean bond length averages each kind of bond's median. The formation energy is from the elements' crystals and molecules, whose runs had their own cutoff and k-meshes, with no correction. The electrons' responses are plain r²SCAN's. The spectrum is of independent electrons on a finer mesh, with the empty bands raised by HSE06's shift. Tauc's line is fitted where α is 30,000 to 200,000 per cm, and no gap is given where it ends well below the cells' lowest transitions. The index is at 633 nm, from ε∞ in a finite field, with that spectrum's dispersion.", "check_against_measurements": {"summary": "Against measurements on dense films and bulk glasses of oxides and oxynitrides, this method's mean error, and its root-mean-square error in a change, were: density 1% low and 5% (45 cases); Young's modulus 18% low and 21% (29 cases); index 1% high and 3% (34 cases); dielectric constant κ 3% low and 37% (76 cases); Tauc gap 13% low and 23% (31 cases, and 1 with no value). Over amorphous materials of all sorts, they were 1% high and 2% for 50 bond lengths, and 1% high and 13% for 53 coordination numbers. No formation energy or thermal conductivity was compared.", "properties": {"density": {"bar": "met", "least_change_taken_as_resolved": "12%"}, "Young's modulus": {"bar": "missed, with an error in a change of 21% (23% among films), against a bar of 11% and 64% for predicting no change", "least_change_taken_as_resolved": "26%"}, "refractive index": {"bar": "missed, with an error in a change of 4.1% among films, against a bar of 3.5% and 19% for predicting no change", "least_change_taken_as_resolved": "7%"}, "dielectric constant κ": {"bar": "missed, with an error in a change of 37% (45% among films), against a bar of 15% and 90% for predicting no change", "least_change_taken_as_resolved": "45%"}, "Tauc gap": {"bar": "missed, with an error in a change of 23%, against a bar of 9% and 39% for predicting no change", "least_change_taken_as_resolved": "26%"}, "mean bond length": {"bar": "missed, with an error in a change of 2.7% among films, against a bar of 2% and 22% for predicting no change", "least_change_taken_as_resolved": "4%"}, "mean coordination number": {"bar": "missed, with an error in a change of 13% (15% among films), against a bar of 10% and 69% for predicting no change", "least_change_taken_as_resolved": "17%"}}}, "atoms_in_the_cell": {"Al": 10, "La": 4, "N": 32, "O": 25, "Si": 26}, "density_g_per_cm3": 3.429, "youngs_modulus_gpa": 158.578, "mean_coordination": 4.325, "mean_bond_length_angstrom": 1.882, "formation_energy_ev_per_atom": -2.003, "bulk_modulus_gpa": 95.21, "shear_modulus_gpa": 64.863, "failures": [], "structure_from_the_learned_potential": {"cubic_cell_side_angstrom": 10.526, "positions_angstrom": {"Al": [[5.131, 6.218, 3.83], [0.158, 0.935, 6.125], [8.724, 2.655, 3.87], [2.335, 9.976, 4.736], [7.858, 7.099, 0.05], [4.489, 6.746, 7.054], [1.748, 3.059, 0.971], [7.509, 1.523, 6.843], [5.577, 10.207, 0.587], [6.135, 8.692, 8.583]], "La": [[4.719, 5.479, 0.09], [4.199, 2.095, 4.147], [9.029, 6.021, 4.777], [2.782, 0.706, 8.267]], "N": [[2.387, 3.585, 4.663], [3.549, 7.189, 3.363], [2.206, 4.528, 7.615], [1.54, 5.91, 10.077], [5.741, 4.564, 4.529], [1.311, 7.39, 8.077], [5.534, 8.826, 1.907], [1.191, 4.417, 2.14], [9.36, 6.777, 9.263], [5.697, 5.414, 7.188], [5.529, 3.167, 9.949], [5.501, 2.795, 2.294], [6.461, 0.159, 6.024], [4.218, 0.915, 0.851], [9.814, 4.606, 0.359], [7.325, 0.269, 0.52], [1.142, 1.987, 7.211], [0.137, 7.144, 1.114], [1.649, 1.531, 2.037], [9.665, 0.71, 10.305], [7.992, 4.18, 2.904], [6.456, 7.023, 9.343], [7.752, 4.489, 8.874], [8.925, 1.066, 5.634], [7.643, 1.565, 8.633], [0.074, 9.745, 1.923], [0.947, 5.949, 4.435], [3.449, 6.043, 5.736], [3.057, 9.949, 2.958], [3.576, 0.089, 5.955], [9.409, 1.581, 2.523], [7.99, 9.216, 8.595]], "O": [[0.821, 0.425, 4.405], [5.177, 8.438, 7.022], [6.756, 7.149, 3.735], [1.975, 10.32, 0.116], [7.14, 1.761, 4.006], [7.45, 5.567, 0.77], [7.653, 9.685, 3.631], [10.123, 3.69, 4.398], [3.427, 3.537, 0.801], [1.48, 2.791, 9.72], [4.297, 3.328, 6.361], [1.815, 8.282, 5.352], [6.988, 3.136, 6.463], [0.989, 9.995, 6.96], [5.044, 8.979, 4.481], [7.995, 2.845, 0.505], [5.424, 5.434, 2.258], [9.606, 7.816, 3.651], [5.15, 9.767, 9.46], [9.805, 8.122, 6.632], [0.132, 8.934, 9.718], [8.178, 8.144, 1.544], [7.907, 6.727, 7.132], [10.252, 4.226, 8.177], [3.729, 6.564, 8.636]], "Si": [[2.779, 0.363, 1.52], [8.813, 7.867, 7.926], [6.978, 8.466, 2.784], [7.585, 0.367, 4.718], [8.386, 4.346, 1.268], [0.47, 7.332, 9.81], [9.348, 4.956, 9.266], [0.326, 10.132, 0.249], [8.162, 0.178, 9.494], [4.237, 8.719, 3.045], [0.325, 0.725, 2.796], [5.049, 9.77, 5.899], [0.627, 5.508, 1.013], [6.933, 5.833, 8.184], [4.754, 2.543, 0.816], [1.068, 4.334, 3.879], [1.092, 3.312, 8.198], [7.105, 2.958, 9.466], [6.235, 4.13, 2.948], [2.96, 4.355, 6.064], [9.882, 8.214, 2.154], [0.89, 8.389, 6.807], [8.593, 1.284, 1.064], [5.769, 4.101, 6.149], [2.383, 6.793, 4.586], [2.203, 6.0, 8.487]]}}, "structure_relaxed_by_dft": {"cubic_cell_side_angstrom": 10.52, "positions_angstrom": {"Al": [[5.1, 6.221, 3.848], [0.136, 0.94, 6.111], [8.71, 2.634, 3.887], [2.31, 9.976, 4.758], [7.847, 7.071, 0.066], [4.492, 6.743, 7.039], [1.749, 3.056, 0.971], [7.505, 1.539, 6.832], [5.578, 10.205, 0.602], [6.126, 8.688, 8.589]], "La": [[4.691, 5.502, 0.1], [4.276, 2.053, 4.093], [9.012, 5.998, 4.785], [2.779, 0.702, 8.247]], "N": [[2.409, 3.563, 4.638], [3.533, 7.199, 3.355], [2.23, 4.51, 7.608], [1.557, 5.925, 10.074], [5.757, 4.583, 4.517], [1.294, 7.373, 8.052], [5.525, 8.826, 1.917], [1.194, 4.416, 2.142], [9.35, 6.773, 9.259], [5.686, 5.399, 7.19], [5.52, 3.165, 9.926], [5.527, 2.851, 2.265], [6.445, 0.172, 6.028], [4.235, 0.93, 0.924], [9.814, 4.601, 0.357], [7.323, 0.261, 0.511], [1.119, 1.976, 7.219], [0.14, 7.142, 1.116], [1.63, 1.532, 2.029], [9.668, 0.704, 10.296], [8.015, 4.188, 2.914], [6.451, 7.014, 9.343], [7.753, 4.478, 8.865], [8.901, 1.089, 5.596], [7.636, 1.562, 8.62], [0.074, 9.735, 1.927], [0.943, 5.924, 4.45], [3.465, 6.03, 5.706], [3.046, 9.96, 2.987], [3.557, 0.07, 5.985], [9.388, 1.573, 2.525], [7.98, 9.211, 8.567]], "O": [[0.81, 0.436, 4.405], [5.182, 8.433, 7.02], [6.741, 7.152, 3.767], [1.999, 10.295, 0.142], [7.091, 1.752, 3.983], [7.439, 5.539, 0.774], [7.649, 9.681, 3.627], [10.126, 3.662, 4.403], [3.428, 3.544, 0.805], [1.475, 2.813, 9.72], [4.317, 3.312, 6.325], [1.804, 8.265, 5.341], [7.014, 3.155, 6.434], [0.944, 9.984, 6.919], [5.036, 9.004, 4.482], [7.99, 2.836, 0.504], [5.421, 5.477, 2.259], [9.594, 7.796, 3.66], [5.136, 9.76, 9.469], [9.784, 8.092, 6.611], [0.156, 8.931, 9.707], [8.168, 8.121, 1.552], [7.902, 6.703, 7.133], [10.263, 4.251, 8.164], [3.726, 6.585, 8.619]], "Si": [[2.777, 0.371, 1.544], [8.802, 7.856, 7.917], [6.967, 8.454, 2.794], [7.56, 0.368, 4.715], [8.398, 4.329, 1.271], [0.474, 7.328, 9.801], [9.342, 4.952, 9.26], [0.341, 10.125, 0.255], [8.163, 0.174, 9.478], [4.224, 8.728, 3.054], [0.314, 0.727, 2.797], [5.04, 9.768, 5.914], [0.635, 5.509, 1.014], [6.918, 5.815, 8.186], [4.762, 2.557, 0.808], [1.076, 4.316, 3.877], [1.098, 3.314, 8.194], [7.101, 2.954, 9.455], [6.256, 4.177, 2.934], [2.968, 4.332, 6.04], [9.876, 8.202, 2.164], [0.874, 8.372, 6.78], [8.588, 1.272, 1.065], [5.778, 4.106, 6.13], [2.375, 6.777, 4.573], [2.203, 5.996, 8.472]]}}, "run_times": ["melt and quench on the learned potential PET-MAD-S 1.6 (with VASP's single points, to correct its pressure), 6 runs (95 to 102 atoms): 6,116 to 9,518 s each on 4 vCPUs (AMD EPYC).", "r²SCAN+rVV10 relaxation in VASP, 6 runs (95 to 102 atoms): 260 to 671 s each on 16 vCPUs (AMD EPYC, Intel Xeon).", "r²SCAN response to a field in VASP, 4 runs (95 to 102 atoms): 746 to 1,733 s each on 16 vCPUs (AMD EPYC, Intel Xeon).", "r²SCAN+rVV10 force constants in VASP, 4 runs (95 to 102 atoms): 456 to 611 s each on 16 vCPUs (AMD EPYC, Intel Xeon).", "r²SCAN+rVV10 elastic constants in VASP, 6 runs (95 to 102 atoms): 658 to 1,317 s each on 16 vCPUs (AMD EPYC).", "HSE06 levels in VASP, 4 runs (95 to 102 atoms): 156 to 240 s each on 16 vCPUs (AMD EPYC).", "r²SCAN optical spectrum in VASP, 4 runs (95 to 102 atoms): 474 to 684 s each on 16 vCPUs (AMD EPYC)."]}